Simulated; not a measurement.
{"material": "amorphous Hf₀.₆Sc₀.₄O₁.₈ on monolayer MoTe₂", "family": "amorphous insulators on monolayer channels", "design": {"channel": "MoTe2", "host": "Hf", "guest": "Sc", "share": 0.4, "nitrogen": 0}, "what": "one periodic stack of amorphous Hf₀.₆Sc₀.₄O₁.₈ and monolayer MoTe₂, with two interfaces", "formula": "Hf30Mo12Sc20H8O94Te24", "method": "A stack is periodic, with one perfect trigonal prismatic sheet of 12 formula units between the two faces of a film of the insulator. The film was melted and quenched alone by the learned potential PET-MAD, with every mass set to 25 u, and four hydrogens on each face, which extra anions balance (two H₂O in an oxide). Restraints kept it within 21 Å, the anions apart, and each hydrogen on an anion near its face. That potential, with D3's dispersion, laid the sheet on the film and set the stack's height. Then r²SCAN+rVV10 relaxed its atoms for up to about eight steps at Γ, and r²SCAN at one other k-point lined up the sheet and the film's middle by the potentials at their atoms. The insulator's edges are medians over 6 cells of the glass alone, which PET-MAD quenched and r²SCAN relaxed. They are from PBE0 with 1/ε∞ of exact exchange, in one snapshot of PET-MAD's zero-point and 300 K vibrations. The sheet is cut from the 2H crystal, as r²SCAN+rVV10 relaxes that. Its edges are the free sheet's in HSE06, each moved as spin–orbit coupling moves r²SCAN's. The code is our DFT code, but for the crystal, the spin–orbit shifts and the glass's ε∞, which are VASP's.", "check_against_measurements": {"summary": "This method failed its check, against 20 barriers for holes by photoemission on MoS₂ and WS₂ of one or more layers. A change of insulator was 1.31 eV off (root mean square), where 0.5 was allowed and predicting no change gives 1.28. The values were 1.0 eV off, and the worst, one each of TiO₂ and ZnO, 2.5 eV. Three changes of channel on silica were 0.95 eV off, against 0.57. Six conduction edges by internal photoemission were from 0.4 eV too low to 1.4 eV too high. These figures are from before hydrogen was tethered to the anions in the melt. The channel's gap, which the barrier for electrons subtracts, is unchecked, as are the density, the permittivity and the bonds.", "properties": {}}, "caveats": ["The barriers rest on the dipoles of the film's faces, which the potential and the assumed amount of hydrogen set, and the standard errors leave that out. The potential feels no long-range field, and nothing keeps a film unpolarised. So a stack's barriers are for the film's middle, between faces whose own can differ by 2 eV. An insulator that is grown on a sheet may meet it quite differently, and its screening of the sheet's gap isn't included.", "A stack has a gap if r²SCAN gives it over 0.3 eV at its one k-point. The others are averaged in, and the mean is unsound if they are the majority.", "By our own rule, a cell is partly crystallised if its cations' strongest Bragg peak is over half a perfect crystal's. Glassy ones have 0.15 to 0.4 of it, and some lie between.", "The hybrid's gaps of these glasses can miss those of real films by about 2 eV either way. Silica's is 9.9 eV against a measured 8.9 (Afanas'ev and Stesmans, 2000).", "The quick quench leaves defects in some films, such as molecules of water, or silicon with under four anions."], "this_stack": {"electron_barrier_ev": 1.454, "hole_barrier_ev": 3.247, "r2scan_gap_at_one_k_point_ev": 1.512}, "mean_of_all_stacks": {"electron_barrier_ev": 2.076, "hole_barrier_ev": 2.625, "percent_with_a_gap": 100.0}, "partly_crystallised": false, "strongest_bragg_peak_of_the_cations": 0.321, "closest_pair_across_without_hydrogen": {"atoms": "Te–O", "angstrom": 2.82}, "hydrogens_on_no_anion": 0, "oxygens_with_two_or_more_hydrogens": 3, "quench_ps": 14.1, "structure_from_learned_potential": {"lattice_angstrom": [[12.271, 0.0, 0.0], [-6.135, 10.627, 0.0], [0.0, 0.0, 25.313]], "sites_fractional": [["Mo", 0.1517, 0.6596, 0.0921], ["Te", 0.8193, 0.325, 0.0196], ["Te", 0.8191, 0.3251, 0.1617], ["Mo", 0.3185, 0.9921, 0.091], ["Te", 0.9865, 0.6587, 0.0205], ["Te", 0.9841, 0.6584, 0.1624], ["Mo", 0.1521, 0.1574, 0.0902], ["Te", 0.8198, 0.8249, 0.0192], ["Te", 0.8181, 0.825, 0.1617], ["Mo", 0.3194, 0.4914, 0.0907], ["Te", 0.9848, 0.1578, 0.0201], ["Te", 0.9842, 0.1564, 0.1608], ["Mo", 0.4862, 0.826, 0.0904], ["Te", 0.1527, 0.4947, 0.0213], ["Te", 0.1523, 0.4907, 0.1616], ["Mo", 0.4857, 0.3249, 0.0897], ["Te", 0.1524, 0.9912, 0.0196], ["Te", 0.1518, 0.992, 0.1624], ["Mo", 0.6532, 0.6592, 0.0899], ["Te", 0.3187, 0.325, 0.0193], ["Te", 0.3187, 0.3229, 0.1604], ["Mo", 0.8176, 0.9906, 0.0901], ["Te", 0.4856, 0.6585, 0.0196], ["Te", 0.4871, 0.6594, 0.1607], ["Mo", 0.6531, 0.1585, 0.0905], ["Te", 0.3177, 0.8246, 0.0204], ["Te", 0.3202, 0.8265, 0.1623], ["Mo", 0.8194, 0.4917, 0.0907], ["Te", 0.4856, 0.1575, 0.0195], ["Te", 0.4863, 0.1595, 0.161], ["Mo", 0.9857, 0.8256, 0.091], ["Te", 0.6532, 0.4917, 0.0191], ["Te", 0.6516, 0.4918, 0.161], ["Mo", 0.9849, 0.3249, 0.0909], ["Te", 0.6518, 0.9915, 0.0192], ["Te", 0.6527, 0.9917, 0.1617], ["O", 0.2519, 0.6615, 0.4439], ["O", 0.0098, 0.0837, 0.6416], ["O", 0.1456, 0.216, 0.4944], ["Sc", 0.9222, 0.1939, 0.6843], ["O", 0.2782, 0.3908, 0.3456], ["O", 0.483, 0.3984, 0.6199], ["O", 0.1328, 0.5309, 0.5894], ["Hf", 0.0044, 0.0948, 0.3251], ["O", 0.8228, 0.313, 0.6472], ["O", 0.0309, 0.641, 0.401], ["Hf", 0.8465, 0.5864, 0.4234], ["O", 0.356, 0.5433, 0.5824], ["O", 0.6381, 0.7614, 0.4574], ["Hf", 0.4087, 0.9462, 0.6858], ["O", 0.7856, 0.6408, 0.7879], ["O", 0.5456, 0.059, 0.5182], ["Sc", 0.6649, 0.1475, 0.6202], ["Hf", 0.9127, 0.6039, 0.7624], ["Hf", 0.7689, 0.4513, 0.6416], ["O", 0.1362, 0.3663, 0.9142], ["Hf", 0.4222, 0.899, 0.5594], ["O", 0.052, 0.3215, 0.6344], ["O", 0.9443, 0.1849, 0.8373], ["O", 0.4508, 0.2359, 0.527], ["O", 0.2999, 0.9334, 0.5045], ["O", 0.878, 0.1625, 0.3234], ["O", 0.3475, 0.5876, 0.7745], ["Sc", 0.3392, 0.3183, 0.4975], ["O", 0.2399, 0.2051, 0.5961], ["O", 0.1343, 0.1374, 0.3788], ["Sc", 0.6572, 0.3322, 0.5225], ["O", 0.0068, 0.7723, 0.6073], ["O", 0.6511, 0.7484, 0.572], ["O", 0.3353, 0.4902, 0.2457], ["O", 0.536, 0.9289, 0.6227], ["Hf", 0.8022, 0.8016, 0.7634], ["Hf", 0.0913, 0.6129, 0.33], ["O", 0.8169, 0.4324, 0.3775], ["O", 0.7667, 0.2539, 0.5428], ["Sc", 0.7099, 0.9063, 0.6164], ["O", 0.5076, 0.3491, 0.3351], ["O", 0.5499, 0.2179, 0.7934], ["O", 0.9227, 0.519, 0.5884], ["O", 0.6158, 0.2882, 0.6038], ["O", 0.8411, 0.4227, 0.7887], ["Sc", 0.1848, 0.1798, 0.6748], ["O", 0.1944, 0.5852, 0.6845], ["Hf", 0.9531, 0.3651, 0.5768], ["Sc", 0.485, 0.419, 0.6996], ["Hf", 0.0514, 0.12, 0.8078], ["O", 0.4522, 0.6423, 0.4045], ["O", 0.8445, 0.9725, 0.3746], ["O", 0.4042, 0.3647, 0.7711], ["O", 0.695, 0.1969, 0.3504], ["O", 0.7329, 0.5668, 0.5952], ["Hf", 0.7264, 0.1059, 0.4902], ["O", 0.5148, 0.5028, 0.5145], ["Hf", 0.1519, 0.8997, 0.7444], ["O", 0.4233, 0.7637, 0.5177], ["Sc", 0.3884, 0.9615, 0.3503], ["Hf", 0.4127, 0.2107, 0.6076], ["O", 0.6561, 0.4886, 0.4158], ["Sc", 0.4861, 0.8003, 0.4436], ["Hf", 0.0456, 0.3038, 0.4701], ["O", 0.9257, 0.567, 0.6875], ["O", 0.9597, 0.7949, 0.7224], ["O", 0.1185, 0.9027, 0.4155], ["Hf", 0.9427, 0.3302, 0.8062], ["Hf", 0.5599, 0.572, 0.4409], ["Hf", 0.0379, 0.0984, 0.5583], ["O", 0.1077, 0.4467, 0.7779], ["O", 0.21, 0.807, 0.6915], ["O", 0.1994, 0.2856, 0.8349], ["O", 0.0734, 0.2037, 0.738], ["O", 0.097, 0.7173, 0.7828], ["O", 0.1389, 0.9921, 0.6792], ["O", 0.9653, 0.4058, 0.8857], ["O", 0.885, 0.9101, 0.5802], ["O", 0.7934, 0.857, 0.6837], ["O", 0.2491, 0.7773, 0.588], ["Hf", 0.5359, 0.5713, 0.591], ["O", 0.121, 0.0016, 0.5329], ["Sc", 0.0377, 0.8222, 0.3404], ["O", 0.3067, 0.1652, 0.4489], ["O", 0.4371, 0.1311, 0.3792], ["Sc", 0.3799, 0.1807, 0.7713], ["O", 0.8092, 0.4924, 0.4957], ["Hf", 0.8913, 0.3147, 0.3616], ["O", 0.3747, 0.2158, 0.6893], ["O", 0.8628, 0.216, 0.4365], ["O", 0.0249, 0.6973, 0.2879], ["O", 0.9664, 0.9209, 0.3019], ["O", 0.0011, 0.4323, 0.3032], ["Hf", 0.2718, 0.5109, 0.398], ["Hf", 0.7824, 0.8498, 0.5074], ["O", 0.1016, 0.2258, 0.2734], ["O", 0.823, 0.7096, 0.4869], ["O", 0.3934, 0.9166, 0.424], ["O", 0.2179, 0.8149, 0.3501], ["O", 0.605, 0.6094, 0.3368], ["O", 0.0656, 0.7325, 0.5062], ["O", 0.5793, 0.1204, 0.6928], ["Hf", 0.6203, 0.3068, 0.3756], ["O", 0.6385, 0.7788, 0.7796], ["O", 0.1872, 0.0616, 0.7871], ["O", 0.0713, 0.3811, 0.3958], ["O", 0.3463, 0.0027, 0.7468], ["O", 0.9514, 0.2072, 0.5401], ["Sc", 0.3363, 0.2706, 0.3715], ["Sc", 0.1094, 0.0439, 0.4505], ["Sc", 0.501, 0.7039, 0.7338], ["Hf", 0.959, 0.8887, 0.6515], ["O", 0.7179, 0.9726, 0.5355], ["O", 0.6583, 0.4036, 0.707], ["Sc", 0.7842, 0.815, 0.3348], ["O", 0.2782, 0.3809, 0.6914], ["O", 0.4162, 0.8073, 0.7249], ["Hf", 0.8903, 0.6443, 0.5456], ["Hf", 0.4259, 0.0968, 0.4624], ["O", 0.3798, 0.0261, 0.6132], ["Hf", 0.2266, 0.4741, 0.6396], ["Hf", 0.708, 0.0185, 0.3514], ["O", 0.5235, 0.5995, 0.6751], ["O", 0.6637, 0.8637, 0.3093], ["Hf", 0.2543, 0.3984, 0.7726], ["Hf", 0.1907, 0.7913, 0.4401], ["O", 0.9234, 0.9391, 0.8062], ["O", 0.5247, 0.9551, 0.3115], ["Sc", 0.1006, 0.6562, 0.6372], ["O", 0.8622, 0.7208, 0.3728], ["Hf", 0.682, 0.2674, 0.7442], ["Sc", 0.2342, 0.6685, 0.752], ["O", 0.7826, 0.0827, 0.6397], ["O", 0.6377, 0.9823, 0.4265], ["Sc", 0.2409, 0.5866, 0.5203], ["O", 0.8289, 0.2218, 0.7471], ["O", 0.3995, 0.4042, 0.4273], ["O", 0.0335, 0.4389, 0.5053], ["O", 0.2406, 0.5871, 0.3317], ["O", 0.2431, 0.4497, 0.4779], ["Sc", 0.1772, 0.4081, 0.2871], ["O", 0.6096, 0.2431, 0.4517], ["Sc", 0.1649, 0.8798, 0.5597], ["O", 0.9368, 0.0048, 0.4837], ["H", 0.5799, 0.5185, 0.3318], ["H", 0.5345, 0.6184, 0.3254], ["H", 0.3917, 0.467, 0.262], ["H", 0.5257, 0.8839, 0.2948], ["H", 0.0399, 0.3959, 0.9013], ["H", 0.9674, 0.4805, 0.8984], ["H", 0.0917, 0.2915, 0.9357], ["H", 0.1647, 0.3358, 0.8821]]}, "structure_after_r2scan": {"lattice_angstrom": [[12.271, 0.0, 0.0], [-6.135, 10.627, 0.0], [0.0, 0.0, 25.313]], "sites_fractional": [["Mo", 0.1246, 0.6427, 0.0968], ["Te", 0.7929, 0.3073, 0.0236], ["Te", 0.7902, 0.3061, 0.1667], ["Mo", 0.2909, 0.9733, 0.0947], ["Te", 0.9587, 0.6394, 0.0243], ["Te", 0.9546, 0.6395, 0.1664], ["Mo", 0.124, 0.1389, 0.0938], ["Te", 0.7922, 0.806, 0.0221], ["Te", 0.7898, 0.8061, 0.1651], ["Mo", 0.2947, 0.474, 0.0944], ["Te", 0.9575, 0.1412, 0.0238], ["Te", 0.9545, 0.1351, 0.1648], ["Mo", 0.4576, 0.8088, 0.093], ["Te", 0.1248, 0.4768, 0.0266], ["Te", 0.1281, 0.4733, 0.1658], ["Mo", 0.4585, 0.3057, 0.0937], ["Te", 0.1243, 0.9725, 0.0233], ["Te", 0.1241, 0.9735, 0.1658], ["Mo", 0.6256, 0.641, 0.0931], ["Te", 0.2923, 0.3065, 0.023], ["Te", 0.2915, 0.3037, 0.1641], ["Mo", 0.789, 0.971, 0.093], ["Te", 0.458, 0.6406, 0.0223], ["Te", 0.4612, 0.6448, 0.1639], ["Mo", 0.626, 0.1405, 0.0942], ["Te", 0.288, 0.806, 0.0236], ["Te", 0.2938, 0.8095, 0.1666], ["Mo", 0.7911, 0.4722, 0.0947], ["Te", 0.4581, 0.1388, 0.0233], ["Te", 0.4589, 0.1403, 0.1654], ["Mo", 0.9572, 0.8064, 0.0945], ["Te", 0.6254, 0.4727, 0.0229], ["Te", 0.6237, 0.4738, 0.1651], ["Mo", 0.9566, 0.306, 0.0959], ["Te", 0.6241, 0.9742, 0.022], ["Te", 0.6247, 0.9728, 0.1648], ["O", 0.2582, 0.6657, 0.4431], ["O", 0.0182, 0.0907, 0.6402], ["O", 0.1509, 0.2198, 0.4913], ["Sc", 0.9303, 0.1985, 0.6842], ["O", 0.2727, 0.3841, 0.3478], ["O", 0.4917, 0.406, 0.6178], ["O", 0.1402, 0.5376, 0.589], ["Hf", 0.0083, 0.0931, 0.3224], ["O", 0.8272, 0.3211, 0.6464], ["O", 0.0357, 0.644, 0.401], ["Hf", 0.8504, 0.5842, 0.4225], ["O", 0.3621, 0.5485, 0.5819], ["O", 0.6455, 0.7661, 0.4542], ["Hf", 0.4164, 0.9546, 0.6841], ["O", 0.7914, 0.6483, 0.7849], ["O", 0.5504, 0.0652, 0.5186], ["Sc", 0.6725, 0.1548, 0.6179], ["Hf", 0.9207, 0.6133, 0.7609], ["Hf", 0.7761, 0.4605, 0.6398], ["O", 0.1359, 0.3577, 0.9176], ["Hf", 0.4296, 0.9029, 0.5582], ["O", 0.0586, 0.3308, 0.6359], ["O", 0.9541, 0.1949, 0.8349], ["O", 0.4583, 0.2426, 0.5246], ["O", 0.3077, 0.9372, 0.5039], ["O", 0.884, 0.1633, 0.3228], ["O", 0.357, 0.5954, 0.7729], ["Sc", 0.3442, 0.3242, 0.4958], ["O", 0.2481, 0.2141, 0.594], ["O", 0.1384, 0.1337, 0.3758], ["Sc", 0.6638, 0.3368, 0.5198], ["O", 0.0152, 0.7799, 0.6063], ["O", 0.657, 0.7566, 0.5698], ["O", 0.3582, 0.4861, 0.2525], ["O", 0.5444, 0.9354, 0.6217], ["Hf", 0.8096, 0.8102, 0.7613], ["Hf", 0.0962, 0.6122, 0.3302], ["O", 0.8225, 0.4331, 0.3764], ["O", 0.7745, 0.2591, 0.5416], ["Sc", 0.7188, 0.915, 0.6143], ["O", 0.5143, 0.3538, 0.3345], ["O", 0.5615, 0.2258, 0.7907], ["O", 0.9303, 0.5266, 0.5876], ["O", 0.6231, 0.296, 0.6011], ["O", 0.8503, 0.4324, 0.7863], ["Sc", 0.1936, 0.1863, 0.6734], ["O", 0.2036, 0.5953, 0.6838], ["Hf", 0.9599, 0.3713, 0.5766], ["Sc", 0.4935, 0.4275, 0.6975], ["Hf", 0.0602, 0.1284, 0.8067], ["O", 0.4547, 0.6438, 0.4046], ["O", 0.8498, 0.9744, 0.3746], ["O", 0.4142, 0.3725, 0.7692], ["O", 0.6997, 0.1974, 0.3488], ["O", 0.7414, 0.5782, 0.5946], ["Hf", 0.727, 0.1103, 0.4873], ["O", 0.5205, 0.5097, 0.5127], ["Hf", 0.1605, 0.9083, 0.7422], ["O", 0.4302, 0.7683, 0.5163], ["Sc", 0.391, 0.9646, 0.348], ["Hf", 0.4214, 0.2186, 0.6053], ["O", 0.6597, 0.483, 0.4179], ["Sc", 0.489, 0.8028, 0.4413], ["Hf", 0.0504, 0.3096, 0.4698], ["O", 0.9324, 0.576, 0.6862], ["O", 0.9678, 0.8041, 0.7208], ["O", 0.1243, 0.9048, 0.4151], ["Hf", 0.9519, 0.3408, 0.8054], ["Hf", 0.5664, 0.5755, 0.4378], ["Hf", 0.0458, 0.1044, 0.5565], ["O", 0.116, 0.4513, 0.7756], ["O", 0.218, 0.8161, 0.6898], ["O", 0.2088, 0.2931, 0.8338], ["O", 0.0813, 0.2077, 0.7362], ["O", 0.1055, 0.726, 0.7809], ["O", 0.1478, 0.9989, 0.6764], ["O", 0.9888, 0.4245, 0.8832], ["O", 0.8916, 0.9166, 0.5787], ["O", 0.8008, 0.8661, 0.682], ["O", 0.2576, 0.7842, 0.5879], ["Hf", 0.543, 0.5784, 0.5885], ["O", 0.1303, 0.0083, 0.5317], ["Sc", 0.04, 0.8201, 0.3411], ["O", 0.3114, 0.1687, 0.4475], ["O", 0.4417, 0.1355, 0.3781], ["Sc", 0.3904, 0.1892, 0.7696], ["O", 0.8179, 0.4978, 0.496], ["Hf", 0.8975, 0.316, 0.3596], ["O", 0.3835, 0.2238, 0.6872], ["O", 0.8684, 0.2182, 0.436], ["O", 0.0282, 0.6955, 0.289], ["O", 0.967, 0.9167, 0.302], ["O", 0.0064, 0.4328, 0.3025], ["Hf", 0.2749, 0.5125, 0.3966], ["Hf", 0.7872, 0.8542, 0.5054], ["O", 0.1076, 0.2266, 0.2722], ["O", 0.8292, 0.7149, 0.4866], ["O", 0.3982, 0.9218, 0.4223], ["O", 0.2225, 0.8152, 0.3501], ["O", 0.6021, 0.5993, 0.3418], ["O", 0.0743, 0.7389, 0.5063], ["O", 0.5871, 0.1286, 0.6905], ["Hf", 0.6265, 0.3073, 0.3739], ["O", 0.6463, 0.7876, 0.7777], ["O", 0.1966, 0.0714, 0.784], ["O", 0.0741, 0.3929, 0.3971], ["O", 0.3548, 0.0115, 0.745], ["O", 0.9659, 0.2181, 0.5413], ["Sc", 0.3402, 0.2706, 0.371], ["Sc", 0.114, 0.0472, 0.4486], ["Sc", 0.509, 0.7133, 0.7317], ["Hf", 0.9665, 0.8962, 0.6499], ["O", 0.7263, 0.9814, 0.5333], ["O", 0.6651, 0.4117, 0.7049], ["Sc", 0.7872, 0.8145, 0.3359], ["O", 0.2858, 0.3878, 0.6905], ["O", 0.4226, 0.8153, 0.724], ["Hf", 0.899, 0.6523, 0.5445], ["Hf", 0.4306, 0.1, 0.4611], ["O", 0.3874, 0.0333, 0.6117], ["Hf", 0.2334, 0.482, 0.6394], ["Hf", 0.7135, 0.0199, 0.3508], ["O", 0.5312, 0.6076, 0.6734], ["O", 0.6654, 0.8612, 0.3112], ["Hf", 0.2649, 0.4059, 0.7719], ["Hf", 0.1964, 0.7947, 0.4397], ["O", 0.931, 0.9473, 0.8041], ["O", 0.5276, 0.9528, 0.3132], ["Sc", 0.1085, 0.6638, 0.6364], ["O", 0.8636, 0.7201, 0.3744], ["Hf", 0.693, 0.2767, 0.7414], ["Sc", 0.2436, 0.677, 0.7518], ["O", 0.7926, 0.0927, 0.637], ["O", 0.6408, 0.9853, 0.4255], ["Sc", 0.2474, 0.5903, 0.5196], ["O", 0.8383, 0.2299, 0.746], ["O", 0.4063, 0.4081, 0.4259], ["O", 0.0402, 0.4457, 0.5052], ["O", 0.2469, 0.5875, 0.3297], ["O", 0.2487, 0.4526, 0.4774], ["Sc", 0.1889, 0.4104, 0.2842], ["O", 0.6184, 0.2403, 0.4502], ["Sc", 0.1742, 0.8882, 0.5595], ["O", 0.9435, 0.0095, 0.4829], ["H", 0.5769, 0.5067, 0.3343], ["H", 0.5366, 0.6111, 0.3258], ["H", 0.4048, 0.4456, 0.2628], ["H", 0.5271, 0.881, 0.2963], ["H", 0.0504, 0.4007, 0.9024], ["H", 0.9551, 0.4613, 0.9071], ["H", 0.084, 0.2784, 0.9355], ["H", 0.17, 0.335, 0.8857]]}, "definitions": "The barrier for holes is the channel's valence edge less the insulator's, and that for electrons is the insulator's conduction edge less the channel's. By our own rule, the glass's valence edge passes over one filled level for every 20 anions, which in oxides usually puts it 0.2 to 0.7 eV under the highest, and with nitrogen can put it further. Its conduction edge passes over up to as many empty levels that are spread over fewer than ten atoms.", "run_times": ["r²SCAN and HSE06 on the channel in our DFT code, 2 runs (3 to 12 atoms): 17 to 235 s each on 16 vCPUs (AMD EPYC, Intel Xeon).", "melt, quench and vibrations of the glass with PET-MAD, 6 runs (98 atoms): 1,134 to 1,281 s each on 4 vCPUs (Intel Xeon).", "r²SCAN relaxation of the glass in our DFT code, 6 runs (98 atoms): 154 to 332 s each on 16 vCPUs (AMD EPYC, Intel Xeon).", "levels of the glass in our DFT code, once with HSE06 and twice with dielectric-dependent PBE0, 6 runs (98 atoms): 350 to 711 s each on 16 vCPUs (AMD EPYC, Intel Xeon).", "melt and quench of the film with PET-MAD, 16 runs (152 atoms): 2,460 to 2,853 s each on 4 vCPUs (AMD EPYC).", "relaxation of the sheet on the film with PET-MAD and D3, 16 runs (188 atoms): 469 to 1,089 s each on 4 vCPUs (AMD EPYC).", "r²SCAN+rVV10 relaxation of the stack in our DFT code, 16 runs (188 atoms): 131 to 362 s each on 16 vCPUs (AMD EPYC, Intel Xeon)."]}